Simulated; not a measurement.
{"fragment": "Mo(cyclo[CCHCHCHCH])(CO)2(NO)", "formula": "MoC7H4NO3", "face": "Mo(111)", "about": "Part of a network of reactions for the thermal atomic layer deposition of Mo on itself. The slab was cut from the crystal at rev-vdW-DF2's lattice (a = 3.149 Å), and is 9.7 Å thick, with its lowest 50% of atoms held. In rev-vdW-DF2 its surface energy is 8% above that of the lowest face that was tried, (110). In rev-vdW-DF2's tests of this slab with Cl, CO and an adatom, a finer k-mesh than the energies' moved an energy of adsorption by up to 0.03 eV (1.5%), a wider cell (where the site was the same) by 0.010 eV (0.6%), and more held layers by 0.06 eV (3.7%), where the percentages are of those energies' mean size.", "method": "Plane-wave PAW DFT. rev-vdW-DF2 made the structures and vibrations, from starts that learned potentials proposed, and r²SCAN+rVV10, optB88-vdW and RPBE are single points on those structures. optB88-vdW is close kin to rev-vdW-DF2, so their agreement shows little, and RPBE has no dispersion, so it binds large fragments too weakly. A star marks what is adsorbed. Each fragment is alone in its cell on a clean face, where a film that grows is crowded and rough. Energies are electronic, with no zero-point energy unless they say so. The slab is Mo108, with its lowest 54 atoms held, in a cell of 1.55 nm² by 27.5 Å, with a dipole correction. Its k-mesh is 2×2 shifted for structures and 2×2 shifted for energies, which are extrapolated from a Gaussian smearing of 0.2 eV. Each energy had a search for lower electronic states. rev-vdW-DF2's also tested for a magnet, and the other methods have spin only where it found one. Free molecules and solids were relaxed in rev-vdW-DF2 too, in cells and meshes of their own, and each method has one cutoff for them and the slab. Atoms count as bonded within 1.22 times the sum of their covalent radii plus 0.1 Å, and hollows of different stacking aren't told apart. Wavenumbers are with the slab held still, so by the reduced mass the stretch of a bond to one of its atoms is too low, by up to about half where that atom is much the lighter.", "search": "The learned potential PET-MAD relaxed 112 starts, which were made by docking it at random sites. It then tried 96 changes to the lowest. Another learned potential relaxed 144 more starts. DFT relaxed 4 of the proposed structures.", "known_errors": ["Against 9 binding energies of H, O and small molecules on Ru, Rh and Ir, derived from measurements, the mean absolute error was 0.33 eV (29% of the mean size) in rev-vdW-DF2, 0.49 (43%) in r²SCAN+rVV10, 0.33 (29%) in optB88-vdW and 0.29 (25%) in RPBE. In rev-vdW-DF2, all of them were too strong. RPBE's error is mostly that of NH₃ and two alkanes, which it binds too weakly or not at all. In rev-vdW-DF2, 7 differences between them of over 0.2 eV (0.61 on average) were 25% off, and 100% had the right sign. So rev-vdW-DF2 missed our pass mark (0.2 eV and 25%, with differences under 50% off and 85% right in sign). Trends between faces are barely tested. No measured case had a halogen, a precursor or a large ligand, or was on Mo or a compound.", "In all 26 whole reactions that were checked against tabulated enthalpies (of metal halides, carbonyls and RuO₄), all four methods put the way from the gaseous precursor to the film too far uphill, by a mean 1.6 to 1.9 eV a molecule (47% to 57% of the mean size). Their spread doesn't show this error, and how it's shared among the steps is unknown.", "A random 75 early fragments were searched again, about three times as hard and from another seed. In rev-vdW-DF2 that found a state over 0.1 eV lower (3% of a mean formation energy) in 6 of them, by at most 0.8 eV. The larger ones among them had had about 50 to 65 starts on PET-MAD, where later ones have 112."], "first_starts_that_became_something_else_on_PET-MAD": {"Mo(cyclo[CCHCHCHCH])N(CO)2* + O*": 24, "Mo(cyclo[CCHCHCHCH])(CO)(NO)* + CO*": 11, "Mo(cyclo[C(CO)CHCHCHCH])(CO)(NO)*": 9, "Mo(cyclo[CCHCHCHCH])N(CO)* + CO* + O*": 4, "others": 10}, "formation_energy_eV": {"reaction": "Mo(solid) + 7 CH4(g) + 3 H2O(g) + NH3(g) → Mo(cyclo[CCHCHCHCH])(CO)2(NO)* + 16.5 H2(g)", "rev-vdW-DF2": 7.16, "r²SCAN+rVV10": 8.28, "optB88-vdW": 7.0, "RPBE": 10.58, "range": "3.58 eV, 43% of their mean size (1.28 eV without RPBE)", "signs": "agree"}, "in_rev-vdW-DF2": {"bonded": "Mo to 4 Mo; C to 1 Mo; C to 4 Mo; O to 2 Mo (×2); C to 3 Mo; O to 1 Mo; N to 1 Mo", "bonds_to_the_slab_Å": {"Mo1–Mo(s)": [2.76, 2.85, 2.91, 3.45], "C2–Mo(s)": [2.18], "C11–Mo(s)": [2.18, 2.2, 2.24, 2.46], "O12–Mo(s)": [2.1, 2.16], "C13–Mo(s)": [2.16, 2.3, 2.52], "O14–Mo(s)": [2.07], "N15–Mo(s)": [2.02], "O16–Mo(s)": [2.11, 2.29]}, "own_bonds_Å": {"Mo1–C2": 2.27, "Mo1–C3": 2.33, "C2–C3": 1.46, "Mo1–C5": 2.4, "C3–C5": 1.42, "Mo1–C7": 2.38, "C5–C7": 1.43, "Mo1–C9": 2.34, "C2–C9": 1.44, "C7–C9": 1.43, "Mo1–C11": 2.16, "C11–O12": 1.39, "Mo1–C13": 2.06, "C13–O14": 1.3, "Mo1–N15": 2.0, "N15–O16": 1.4}, "bader_charge_e": -3.23, "bader_charges_e": {"Mo1": 1.33, "C2": -0.44, "C3": -0.14, "C5": -0.13, "C7": -0.14, "C9": -0.12, "C11": -0.35, "O12": -1.04, "C13": -0.04, "O14": -1.11, "N15": -0.61, "O16": -0.71}, "work_function_eV": {"clean": 4.27, "with_it": 4.23}, "d_band_centre_of_the_bonded_atoms_when_clean_eV": -0.16, "largest_move_of_a_slab_atom_Å": 0.26, "wavenumbers_cm-1": "79 96 105 145 161 186 210 246 287 305 325 332 347 357 366 391 401 425 436 442 456 459 537 580 622 657 780 805 819 823 836 878 895 920 992 1021 1047 1094 1144 1180 1263 1323 1381 1391 3112 3126 3139 3158", "poses_and_their_eV_above_it_on_the_structures_mesh": [["Mo to 4 Mo; C to 1 Mo; C to 4 Mo; O to 2 Mo (×2); C to 3 Mo; O to 1 Mo; N to 1 Mo", 0.0], ["Mo to 6 Mo; C to 1 Mo (×3); C to 3 Mo; O to 2 Mo; N to 2 Mo; O to 1 Mo", 0.33], ["Mo to 7 Mo; C to 1 Mo (×6); N to 2 Mo; O to 2 Mo", 0.34]], "structure_Å": "Mo1 0.00 0.00 1.83; C2 2.17 0.38 2.39; C3 1.71 -0.71 3.25; H4 2.06 -1.74 3.19; C5 0.70 -0.24 4.11; H6 0.14 -0.83 4.84; C7 0.50 1.15 3.85; H8 -0.22 1.80 4.33; C9 1.44 1.54 2.85; H10 1.52 2.54 2.42; C11 0.94 -1.51 0.61; O12 1.38 -2.68 1.22; C13 -0.89 1.75 1.19; O14 -1.01 2.93 1.73; N15 -1.57 -1.21 1.55; O16 -1.62 -2.59 1.35; Mo(s) 0.05 -1.17 -1.42; Mo(s) 0.04 1.38 -0.73; Mo(s) -2.24 0.15 0.21; Mo(s) 2.35 0.13 0.22; Mo(s) 2.37 -2.52 -0.69; Mo(s) -0.06 -3.70 0.09; Mo(s) -0.14 3.90 0.12; Mo(s) -2.30 -2.51 -0.65"}, "run_times": ["a search for a fragment's poses with the learned potential PET-MAD (124 atoms): 1,495 s on 16 vCPUs (AMD EPYC).", "relaxations with a learned potential, and not DFT (124 atoms): 45 s on one shared H100.", "rev-vdW-DF2 relaxation of a slab, 5 runs (108 to 124 atoms): 110 to 948 s each on 16 vCPUs (AMD EPYC, Intel Xeon).", "rev-vdW-DF2 single point on a slab, with a search for lower electronic states, 3 runs (108 to 124 atoms): 54 to 1,368 s each on 16 vCPUs (AMD EPYC, Intel Xeon).", "r²SCAN+rVV10 single point on a slab, with a search for lower electronic states, 2 runs (108 to 124 atoms): 330 to 453 s each on 16 vCPUs (Intel Xeon).", "optB88-vdW single point on a slab, with a search for lower electronic states, 2 runs (108 to 124 atoms): 64 to 297 s each on 16 vCPUs (AMD EPYC, Intel Xeon).", "RPBE single point on a slab, with a search for lower electronic states, 2 runs (108 to 124 atoms): 70 to 113 s each on 16 vCPUs (AMD EPYC, Intel Xeon).", "rev-vdW-DF2 force constants of an adsorbate by finite differences in the DFT code, 3 runs (124 atoms): 1,136 to 1,743 s each on 16 vCPUs (AMD EPYC)."]}